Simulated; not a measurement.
{"formula": "Sc6SeS5", "space_group": "C2/m", "property": "orbital make-up of the electronic states", "method": {"name": "r²SCAN, with Löwdin's projections of the states", "program": "our DFT code", "known_error": "In our tests on 61 crystals, our DFT code and VASP agreed within 0.05 eV on a centre and 1 point on a share nine times in ten, but another choice of orbitals often changes a share by 10 to 60% of itself, and typically moves a centre by 0.1 eV, or by 0.3 for an early metal's d and 0.7 for a metal's p."}, "notes": ["Our DFT code projects the states on free atoms' orbitals, made orthogonal by Löwdin's method, and our own script averages over energy, so counts and shares are approximate.", "A shell's centre is the mean energy of the middle 80% of its filled states, over all its element's atoms, and its marks are the means around their 10% and 90% points. Its count includes its share of the bonds, so a formally empty shell has one too.", "Energies are from the Fermi level, and states are counted down to −17 eV. A shell may have gaps between its marks, so its centre is a mean and needn't be a level. Weight in a distant band can pull a mark far out, and the centre too.", "Densities of states are of both spins, and are converged to about 5%, except beside narrow peaks and in dips. Those at the Fermi level are averaged over about 0.1 eV, so beside a steep edge they take in its tail.", "The rest of the states lies in shells that aren't named, such as most elements' outer s, or in no orbital, as between the atoms. Most metals' empty p shells aren't projected on, so their neighbours' counts and shares take in part of that weight.", "The d shell of Sc is wide enough to take in part of the neighbours' states, so its weight in the filled states and at the Fermi level can be too high.", "These states are calculated without spin–orbit coupling, which would split Se 4p."], "structure": {"cell": {"a": 6.432, "b": 11.148, "c": 6.439, "beta": 109.48}, "sites": [["Sc", "4i", 0.2545, 0, 0.735], ["Sc", "8j", 0.2395, 0.3273, 0.7329], ["Se", "2a", 0, 0, 0], ["S", "2d", 0, 0.5, 0.5], ["S", "4g", 0, 0.3331, 0], ["S", "4h", 0, 0.1626, 0.5]], "relaxed_in": "r²SCAN", "starting_structure": "a calculated one from the Alexandria database"}, "values": {"filled_shells": {"Sc 3d": {"electrons_per_atom": 2.0, "centre_eV": -3.56, "lower_mark_eV": null, "upper_mark_eV": -0.3}, "Se 4p": {"electrons_per_atom": 4.8, "centre_eV": -5.01, "lower_mark_eV": -6.8, "upper_mark_eV": -4.0}, "S 3p": {"electrons_per_atom": 4.8, "centre_eV": -5.7, "lower_mark_eV": -7.0, "upper_mark_eV": -4.5}}, "states_at_the_fermi_level_per_eV_per_atom": 0.47, "mean_states_per_eV_per_atom_in_ranges_from_the_fermi_level": {"−1.5 to 0 eV": 0.3, "−0.3 to 0 eV": 0.43, "0 to 0.3 eV": 0.56, "0 to 1.5 eV": 0.96}, "shares_at_the_fermi_level_percent": {"Sc 3d": 87, "S 3p": 5, "Se 4p": 1, "the rest": 7}, "states_at_the_fermi_level_per_eV_per_atom_of_its_element": {"Sc 3d": 0.81, "Se 4p": 0.069, "S 3p": 0.053}}, "ground_state": {"method": "r²SCAN", "program": "our DFT code", "energy_above_hull_meV_per_atom": 31, "magnetic_order": "none"}, "notes_on_the_results": {"notes": ["Part of Sc 3d lies far down, among the s bands, which pull its lower mark down to −9.9 eV, so that isn't given as a value.", "Within 1.5 eV of the Fermi level the density of states, per eV and atom and averaged over about 0.1 eV, is highest (1.68) at the upper end of that range. Within 1.5 eV of the Fermi level it is lowest (0.13) at the lower end of that range."]}, "run_times": {"this_property": ["Our DFT code, r²SCAN single point with density of states (12 atoms, 294 k-points, 1,859-point k-mesh for the density of states): 36 s on 16 vCPUs (AMD EPYC)."]}}